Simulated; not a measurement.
{"formula": "Sr4Te2SeS", "space_group": "P2/m", "property": "relaxed structure and formation energy", "method": {"name": "r²SCAN+rVV10", "program": "dft", "known_error": "On compounds with a large volume per atom in our tests, it missed measured formation enthalpies by 0.06 eV per atom and volumes by 1.7% on average. Its competing phases and elements may have used any of our builds. Put on one zero, their energies agreed within 0.13 meV per atom in nine of ten, but about one magnetic run in fifty ended in another state."}, "notes": ["A learned potential took the relaxation's first steps, and DFT finished it. No distortion of lower symmetry was looked for, except any that an order of spins or orbitals brings, so the crystal may be unstable against one.", "The values with spin–orbit coupling rest on a further run, with no atom moved. All the others leave it out.", "The hull is built from a list of measured and predicted phases of these elements, in the same method. Most of those were relaxed by a learned potential and then loosely by DFT, which in a few left the potential's cell as it was.", "A label such as Sr1 counts that element's sites, in the structure's order.", "Our list of phases has no other structure of this formula, so none was compared.", "The gap in r²SCAN+rVV10 is typically 20 to 30% too narrow, by our tests.", "With spin–orbit coupling a gap in r²SCAN+rVV10 is usually too narrow, so it needn't be nearer the real one than the gap without."], "values": {"formation_energy_eV_per_atom": -2.207, "energy_above_hull_meV_per_atom": 32, "cohesive_energy_eV_per_atom": 4.53, "band_gap_eV": 2.04, "gap_is_direct": true, "least_direct_gap_eV": 2.04, "density_g_per_cm3": 4.55, "volume_Å3_per_atom": 32.72, "magnetic_order": "none", "formation_energy_with_spin_orbit_eV_per_atom": -2.202, "band_gap_with_spin_orbit_eV": 1.8, "least_direct_gap_with_spin_orbit_eV": 1.8, "dimensions_of_bonding": 3, "is_polar": false, "nearest_neighbours_Å": {"Sr–S": 3.1, "Sr–Se": 3.13, "Sr–Te": 3.27}, "neighbours": {"Sr1": "1 S at 3.10 Å, 2 Se at 3.13 Å and 3 Te (2 at 3.27 and 1 at 3.30 Å) [SrSSe₂Te₃ octahedron, angles 87 to 93°]", "Sr2": "2 S at 3.10 Å, 1 Se at 3.14 Å and 3 Te (1 at 3.27 and 2 at 3.30 Å) [SrS₂SeTe₃ octahedron, angles 86 to 93°]", "Te1": "6 Sr at 3.30 Å", "Te2": "6 Sr at 3.27 Å", "Se": "6 Sr (4 at 3.13 and 2 at 3.14 Å)", "S": "6 Sr at 3.10 Å"}, "lowest_mixture_of_other_formulas": [{"formula": "SrTe", "space_group": "Fm-3m", "share_of_atoms": 0.5, "formation_energy_eV_per_atom": -2.04, "structure_is_from": "the Materials Project"}, {"formula": "SrS", "space_group": "Fm-3m", "share_of_atoms": 0.25, "formation_energy_eV_per_atom": -2.489, "structure_is_from": "the Materials Project"}, {"formula": "SrSe", "space_group": "Fm-3m", "share_of_atoms": 0.25, "formation_energy_eV_per_atom": -2.388, "structure_is_from": "the Materials Project"}], "energy_above_that_mixture_meV_per_atom": 32}, "structure": {"cell": {"a": 7.82, "b": 4.514, "c": 7.861, "beta": 109.36}, "sites": [["Sr", "2m", 0.2478, 0, 0.7316], ["Sr", "2n", 0.2606, 0.5, 0.2706], ["Te", "1a", 0, 0, 0], ["Te", "1e", 0.5, 0.5, 0], ["Se", "1f", 0, 0.5, 0.5], ["S", "1g", 0.5, 0, 0.5]], "relaxed_in": "r²SCAN+rVV10", "before_relaxation": {"source": "a calculated one from the Alexandria database", "space_group": "P2/m", "cell": {"a": 7.886, "b": 4.551, "c": 7.935, "beta": 109.33}, "sites": [["Sr", "2m", 0.248, 0, 0.7319], ["Sr", "2n", 0.2608, 0.5, 0.2705], ["Te", "1a", 0, 0, 0], ["Te", "1e", 0.5, 0.5, 0], ["Se", "1f", 0, 0.5, 0.5], ["S", "1g", 0.5, 0, 0.5]]}}, "notes_on_the_results": {"notes": ["Through its 3 Te, 2 Se and 1 S, Sr1 shares edges with 12 Sr, and corners with 6 Sr (Sr–S/Se/Te–Sr 180°). Through its 3 Te, 1 Se and 2 S, Sr2 shares edges with 12 Sr, and corners with 6 Sr (Sr–S/Se/Te–Sr 180°).", "The formation energy is relative to fcc Sr (ferromagnetic in r²SCAN+rVV10, unlike the real metal; the moments lower that metal by about 8 meV per Sr atom), trigonal Te, trigonal Se and orthorhombic S₈.", "No moments survive from a start with parallel spins.", "The band gap is direct, at Γ. The conduction bands are as low at the zone-boundary point k = (0.5, 0.5, −0.5), to within 0.01 eV. Here k is in the reciprocal axes of the conventional cell."]}, "run_times": {"relaxation_and_ground_state": ["The learned potential PET-MAD, first guess at the structure, which DFT may not use (8 atoms): 14 s on 4 vCPUs (AMD EPYC).", "r²SCAN+rVV10 single point, 3 runs (8 atoms): from 8 s (32 k-points) to 19 s (128 k-points) on 4 vCPUs (AMD EPYC), summing to 44 s.", "r²SCAN+rVV10 relaxation (8 atoms, 32 k-points, 5 steps): 16 s on 4 vCPUs (AMD EPYC).", "r²SCAN+rVV10 single point with band energies (8 atoms, 32 k-points, bands at 94 k-points): 8 s on 16 vCPUs (AMD EPYC).", "r²SCAN+rVV10 single point with band energies (8 atoms, 32 k-points, bands at 19 k-points): 14 s on 4 vCPUs (AMD EPYC).", "r²SCAN+rVV10+SOC single point with band energies, 2 runs (8 atoms, 32 k-points): 10 s (bands at 11 k-points) and 14 s (with a search for the band edges over many further k-points) on 16 vCPUs (AMD EPYC).", "Together these used 14 vCPU-minutes."]}}